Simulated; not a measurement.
{"material": "amorphous Ta₅₈Pb₃₆Nb₆ oxide", "nominal_atomic_percent": {"Nb": 2.03, "O": 66.22, "Pb": 12.16, "Ta": 19.59}, "how_its_cells_were_made": "The learned potential PET-MAD-S 1.6 cooled 6 melts of about 102 atoms (starting temperature 4200 to 4500 K) at 91 to 99 K/ps, with its pressure corrected to DFT's, to 45% of their starting temperature, and then to 300 K in a few ps. VASP, in r²SCAN+rVV10 without spin, then relaxed each glass's atoms and volume at 0 K. Springs kept the hot anions from pairing. So fast a quench leaves more disorder than a real glass has, and the composition may really crystallise or unmix.", "cell": "Number 2 of 6. One cell's values scatter about the glass's.", "atoms_in_the_cell": {"Nb": 2, "O": 68, "Pb": 13, "Ta": 20}, "structure": {"method": "A learned potential's quench, last relaxed in r²SCAN+rVV10 by our DFT code.", "cubic_cell_side_angstrom": 12.021, "positions_angstrom": {"Nb": [[3.51, 0.11, 3.15], [0.77, 3.27, 3.32]], "O": [[2.55, 3.14, 3.63], [4.04, 9.3, 5.36], [10.51, 2.14, 11.54], [7.58, 3.85, 3.8], [0.84, 4.96, 4.45], [5.91, 2.29, 0.5], [6.01, 8.81, 1.17], [10.37, 4.85, 11.56], [11.31, 11.76, 0.49], [0.22, 7.42, 1.44], [0.62, 1.89, 1.94], [10.17, 8.97, 11.05], [0.67, 0.22, 6.41], [11.96, 7.38, 4.26], [2.87, 4.89, 8.7], [8.59, 10.82, 0.59], [5.72, 5.5, 9.05], [4.75, 5.0, 4.86], [8.06, 11.49, 4.9], [2.55, 6.03, 11.14], [5.22, 5.84, 11.68], [10.72, 10.63, 5.38], [4.03, 7.38, 9.53], [10.03, 1.13, 6.49], [0.8, 8.91, 11.4], [4.33, 10.54, 2.79], [8.61, 5.47, 6.7], [5.81, 11.35, 6.33], [7.04, 2.05, 6.02], [11.9, 4.9, 7.11], [2.46, 6.45, 6.05], [8.14, 4.07, 1.32], [3.87, 0.2, 8.77], [8.02, 3.47, 10.4], [5.45, 3.64, 2.58], [12.01, 9.97, 2.51], [1.67, 11.98, 3.69], [5.79, 7.48, 6.88], [10.72, 7.39, 8.81], [8.42, 1.62, 0.81], [0.35, 4.73, 2.07], [5.37, 9.51, 8.39], [2.78, 5.95, 3.21], [9.4, 8.18, 5.96], [11.71, 2.41, 4.62], [1.28, 2.2, 8.34], [6.44, 7.99, 10.59], [0.25, 4.47, 9.61], [9.29, 0.01, 10.21], [8.25, 7.01, 0.44], [3.76, 1.12, 1.69], [2.98, 8.32, 0.55], [8.79, 10.55, 7.62], [2.4, 3.64, 6.34], [5.83, 11.36, 10.81], [11.55, 10.24, 8.79], [7.79, 7.56, 8.32], [7.16, 9.12, 5.52], [6.04, 6.26, 2.18], [1.29, 7.85, 9.25], [6.97, 1.17, 3.19], [10.96, 0.25, 3.35], [1.86, 10.99, 1.22], [4.22, 3.44, 10.63], [2.04, 8.38, 2.97], [7.14, 6.48, 4.71], [4.62, 0.83, 4.51], [3.21, 9.79, 10.36]], "Pb": [[6.26, 11.08, 1.11], [10.13, 5.25, 8.97], [3.75, 3.31, 1.16], [4.34, 8.22, 3.15], [9.76, 8.53, 1.19], [0.85, 9.56, 4.65], [8.29, 9.87, 9.89], [0.39, 3.77, 11.71], [11.2, 0.49, 8.59], [0.25, 7.05, 6.64], [2.74, 1.24, 6.85], [8.94, 3.41, 5.63], [6.08, 2.13, 10.26]], "Ta": [[5.5, 9.48, 6.38], [8.97, 10.12, 5.91], [2.8, 5.0, 5.04], [2.55, 7.92, 10.67], [0.93, 6.47, 2.97], [11.28, 0.59, 5.27], [9.14, 3.49, 11.82], [7.01, 2.66, 1.99], [1.31, 4.05, 8.07], [0.32, 11.96, 2.09], [4.55, 10.78, 9.6], [6.53, 0.64, 5.04], [11.59, 8.72, 9.78], [5.93, 7.33, 8.88], [9.57, 0.3, 12.0], [7.88, 7.12, 6.38], [6.44, 7.16, 0.42], [1.37, 9.12, 1.26], [4.08, 5.23, 10.2], [6.21, 5.18, 3.7]]}}, "density": {"method": "The volume that VASP's r²SCAN+rVV10 gave after the learned potential's quench.", "known_error": "It was 4% from the measured density (root mean square) in 45 oxide glasses and dense films.", "g_per_cm3": 7.25}, "thermal_conductivity": {"method": "Calculated by the harmonic theory of Allen and Feldman, in r²SCAN+rVV10 without spin, by our plane-wave PAW DFT code. That relaxed the cell's atoms again at its volume, to 0.003 eV/Å, and found its force constants by perturbation theory, at 500 eV and Γ. They were interpolated to 4×4×4 wavevectors, with the long-ranged forces of the Born charges. A mode's diffusivity sums its couplings to the others by the heat flux, and we gave that sum's delta function a Gaussian's standard deviation of 0.89 meV, which is four spacings of the lower half of the modes. The modes have Bose–Einstein statistics, and the structure is frozen at every temperature. Anharmonicity, the long free paths of sound waves, any electrons' heat and a film's interfaces are left out.", "known_error": "It usually reads low, and it failed its check on films. For about 55 bulk oxide glasses at room temperature, it gave a median 0.8 of the measured value, and 0.65 to 1.1 for eight in ten. About a quarter of those were measured as diffusivities, which we multiplied by our own heat capacities. For 19 oxide and nitride films the median was 0.8 too, but that range was 0.5 to 1.6, and it predicted the changes between one laboratory's films no better than assuming none. In–Zn and In–Ga–Zn oxides read 0.45 to 0.75, and no oxide of Hf or Zr could be checked. Other temperatures are nearly unchecked, and the cold values can be much lower still, as Si₃N₄'s was at 100 K.", "at_300_k_w_per_m_k": 0.468, "along_x_y_and_z_at_300_k_w_per_m_k": [0.418, 0.515, 0.471], "by_temperature_w_per_m_k": {"100 K": 0.269, "150 K": 0.344, "200 K": 0.399, "250 K": 0.439, "300 K": 0.468, "400 K": 0.506, "500 K": 0.528, "600 K": 0.542}}, "dielectric_response": {"method": "Perturbation theory in r²SCAN+rVV10 by our DFT code, on a shifted 2×2×2 mesh, with the ions' part from the harmonic modes at Γ. One soft mode can dominate that part in a cell.", "known_error": "These weren't themselves checked against measurements. In 356 oxide cells both constants were a median 2% above those of a method in VASP, whose static constant erred by about 25% against measured oxides. That one was 1.6 to 1.8 times too high for five of nine films with much La or Zr, and only 0.4 to 0.6 of the four highest measured constants, those of Nb₂O₅, SrTa₂O₆, LaLuO₃ and a bismuth borate.", "electronic_dielectric_constant": 4.04, "static_dielectric_constant": 16.9, "mean_born_charges_e": {"Nb": 4.92, "O": -2.37, "Pb": 3.17, "Ta": 5.5}}, "run_times": ["r²SCAN+rVV10 relaxation, perturbation theory with a field and Allen–Feldman sums in our DFT code (103 atoms): 1,020 s on 16 vCPUs (Intel Xeon)."]}